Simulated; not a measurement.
{"subject": "Diffusion of one Co adatom on Cu(111) with Ta in a quarter of its top layer", "series": ["Adatoms on Cu(111) with Ta in a quarter of its top layer, in which the adatom changes", "Co adatoms on Cu(111), with a solute in a quarter of its top layer, in which the solute changes"], "substrate": "The cell has Cu₆₀Ta₄ and one adatom, in 10.07 × 10.07 Å at 60°, and is 21.7 Å high. It was cut from the fcc crystal (a = 3.561 Å in r²SCAN+rVV10), with close-packed rows along x, and its lowest 32 atoms are held. The added element's arrangement is a chosen model, p(2×2), and wasn't compared with others, such as mixed, clustered or misfitted ones. The clean slab was relaxed in each semilocal method, also from one random shake, which found nothing lower by over 0.02 eV. No other reconstruction was tried, whatever the real face does.", "method": {"r²SCAN+rVV10": "Plane-wave PAW in the DFT code, with a cutoff of 510 eV (the middle of a smooth one), 3 × 3 k-points centred on Γ, Gaussian smearing of 0.15 eV extrapolated to zero, and a dipole correction. Spin is collinear, with a free moment. Each site and saddle is converged to 0.03 eV/Å on DFT's own forces, and each saddle's DFT curvature along its path is negative or nearly zero, unless a doubt says otherwise. Forces had an SCF tolerance of 1e-6 eV an atom, which is looser than the default. Each energy had the default, and the program's search for lower electronic states.", "PBEsol": "Converged in the same way at its own lattice constant (+0.1%), with a cutoff of 420 eV. r²SCAN+rVV10's points didn't give its barriers, so it had a search of its own, from those paths.", "RPBE": "Converged in the same way at its own lattice constant (+3.2%), with a cutoff of 420 eV. r²SCAN+rVV10's points didn't give its barriers, so it had a search of its own, from those paths.", "search": "The learned potential PET-OMat-S v1.0.0, corrected to this case's 51 r²SCAN+rVV10 points, proposed the structures. From 10 unlike places it found 3 sites and traced 5 paths between sites, and 6 exchanges with one surface atom, of which DFT followed the lowest if it came within about 0.6 eV of the hops. Every energy here is DFT's, but which sites a saddle joins, and the stability of each point in other directions, rest on that corrected potential.", "left_out": "The energies have no zero-point or thermal part, and no spin–orbit coupling. The cell is neutral, and the surface has no defects but those named."}, "known_errors": ["No measurement on a strained, capped, alloyed or partly covered metal was compared. Against 87 measured barriers on flat faces, mostly of metals, r²SCAN+rVV10's median error is 26% (0.08 eV), more often too high than too low, which misses our mark of 20%. Between cases that share an adatom or a substrate and differ by over 0.1 eV, it has the right order in 169 of 186 pairs, with a mean error of 47% of the mean difference. The measurements have errors too, and those of different laboratories sometimes differ severalfold. On the 67 that all three have, the median errors are 25% in r²SCAN+rVV10, 26% in PBEsol and 19% in RPBE.", "Against 26 measured adsorption energies of metal atoms, nearly all on metals, r²SCAN+rVV10's median error is 26% (0.53 eV; always guessing the measured median gives 15%), and it binds too strongly in 21. That misses our mark of 10%.", "A harder search from other starts, begun on another potential, was made for 24 random cases of this sort. It changed none of 31 barriers by over 0.03 eV, and 2 more had a value in only one of the searches. Rearranged structures are only met by chance, and it met one over 0.1 eV below the usual search's lowest in 1 of those cases. In one its lowest site was 1.6 eV (20%) higher.", "In 15 random cases on flat metals, two more layers with a finer k-mesh and more vacuum changed barriers by a mean of 0.01 eV (2% of their mean size) and at most 0.03 eV, and adsorption energies by a mean of 0.04 eV (1% or less of their mean size) and at most 0.14 eV. In 1 case the larger cell gave no barrier. In one more the two cells' lowest sites were unlike structures, 2.8 eV apart.", "In 11 random cases on flat metals, a wider cell changed barriers by a mean of 0.01 eV (3% of their mean size) and at most 0.07 eV, and adsorption energies by a mean of 0.04 eV (1% of their mean size) and at most 0.11 eV. In one more the two cells' lowest sites were unlike structures, 1.1 eV apart."], "meanings": "An adsorption energy is from the clean slab and the free atom, and is negative where the atom binds. A barrier for hopping is the highest saddle on the lowest route that was found from the adatom's lowest site to a copy of it, less that site's energy. A structure counts as rearranged, and not as a site, if an atom of the slab has left its place, or if the adatom lies over 2 Å below where it would touch the slab from above (by covalent radii). In an exchange the adatom takes a surface atom's place, and that atom becomes the adatom. Its barrier also counts from the lowest site.", "doubts": ["Some of these results are doubtful; see the notes after them."], "energies_eV": {"barrier for hopping, in the easiest direction": {"r²SCAN+rVV10": 0.145, "PBEsol": 0.334, "RPBE": 0.529}, "barrier for exchange with a surface atom": {"r²SCAN+rVV10": 0.333, "PBEsol": 0.454, "RPBE": 0.371}, "adsorption energy": {"r²SCAN+rVV10": -3.524, "PBEsol": -4.431, "RPBE": -3.291}, "energy after an exchange, from the adatom's lowest site": {"r²SCAN+rVV10": -1.116}}, "agreement_between_methods": ["The barrier for hopping spans 0.384 eV among these 3 methods, or 114% of their mean size.", "The adsorption energy spans 1.140 eV among these 3 methods, or 30% of their mean size.", "Of the easiest hop and exchange, the easiest hop is lower in r²SCAN+rVV10 and PBEsol, while exchange is lower in RPBE.", "They agree on the sign of each energy that more than one of them gives."], "routes_in_r²SCAN+rVV10": {"barrier for hopping, in the easiest direction": "Routes of this height span the whole plane. On the corrected potential one of them has 3 moves, of 1.9, 1.9 and 1.6 Å, and advances by (2.5, -4.4) Å.", "barrier for exchange with a surface atom": "On the corrected potential the Cu atom that is pushed out ends 2.5 Å from where the adatom was."}, "sites_and_saddles_in_r²SCAN+rVV10": {"lowest site": {"place": "0.2 Å from a bridge", "nearest_neighbours_A": "2 Cu at 2.34, 1 Ta at 2.37", "height_over_the_clean_slab's_outermost_atom_A": 1.62, "most_displaced_atom_of_the_slab": "Ta, by 0.21 Å", "adatom's_Bader_charge_e": -0.05, "adatom's_Hirshfeld_moment_muB": 1.84, "cell's_moment_muB": 1.62, "change_in_the_work_function_eV": -0.3, "atoms_around_the_adatom_A": "Co 0.00 0.00 0.00; Cu 0.87 -1.14 -1.85; Cu -0.55 1.32 -1.85; Ta -1.63 -0.94 -1.43; Cu 2.03 1.17 -1.71; Cu -3.00 1.19 -1.77; Cu -0.47 -3.19 -1.77; Ta 0.82 3.40 -1.61; Ta 3.35 -0.99 -1.61; Cu 0.79 0.46 -3.82"}, "saddle of the hop": {"energy_over_the_lowest_site_eV": 0.145, "place": "0.2 Å from a bridge", "nearest_neighbours_A": "1 Ta at 2.27, 1 Cu at 2.29", "height_over_the_clean_slab's_outermost_atom_A": 1.73, "most_displaced_atom_of_the_slab": "Cu, by 0.17 Å", "adatom's_Bader_charge_e": -0.06, "adatom's_Hirshfeld_moment_muB": 1.82, "cell's_moment_muB": 1.17, "change_in_the_work_function_eV": -0.32, "adatom's_rough_share_of_the_motion_along_the_path": 0.95, "atoms_around_the_adatom_A": "Co 0.00 0.00 0.00; Ta -1.53 0.00 -1.68; Cu 1.08 0.00 -2.01; Cu -0.23 -2.16 -1.74; Cu -0.24 2.18 -1.74; Cu 2.29 -2.19 -1.86; Cu 2.30 2.20 -1.85; Ta 3.54 0.00 -1.72; Cu -2.78 -2.18 -1.86; Cu -2.77 2.19 -1.87; Cu -0.26 -0.73 -3.95"}, "saddle of the exchange": {"energy_over_the_lowest_site_eV": 0.333, "nearest_neighbours_A": "1 Cu at 2.29, 1 Cu at 2.31, 1 Ta at 2.46", "height_over_the_clean_slab's_outermost_atom_A": 1.65, "most_displaced_atom_of_the_slab": "Cu, by 0.97 Å, with its neighbours 1 Co at 2.31, 1 Cu at 2.35, 1 Cu at 2.46, 1 Ta at 2.53, 1 Ta at 2.57 Å", "adatom's_Bader_charge_e": -0.01, "adatom's_Hirshfeld_moment_muB": 1.96, "cell's_moment_muB": 1.78, "change_in_the_work_function_eV": -0.18, "adatom's_rough_share_of_the_motion_along_the_path": 0.18, "atoms_around_the_adatom_A": "Co 0.00 0.00 0.00; Cu -0.65 0.87 -2.02; Cu 1.02 -1.85 -0.93; Ta 1.81 0.50 -1.60; Cu -1.64 -1.45 -1.69; Cu 0.73 2.85 -1.72; Ta -3.10 0.63 -1.61; Cu -1.89 2.86 -1.78; Cu 0.65 -0.08 -3.87; Cu 3.31 -1.54 -1.77; Ta -0.53 -3.71 -1.70"}, "end of the exchange": {"energy_over_the_lowest_site_eV": -1.116, "nearest_neighbours_A": "1 Cu at 2.30, 2 Ta at 2.36, 2 Cu at 2.46", "height_over_the_clean_slab's_outermost_atom_A": -0.21, "most_displaced_atom_of_the_slab": "Cu, by 2.18 Å, with its neighbours 1 Co at 2.30, 2 Cu at 2.38, 2 Ta at 3.10 Å", "place": "in the place of the atom that it pushed out", "adatom's_Bader_charge_e": -0.36, "adatom's_Hirshfeld_moment_muB": 0.0, "change_in_the_work_function_eV": -0.2, "atoms_around_the_adatom_A": "Co 0.00 0.00 0.00; Cu 1.30 -0.75 1.75; Ta -1.08 -2.08 0.28; Ta 1.26 1.98 0.28; Cu -1.18 -0.78 -2.02; Cu 0.08 1.41 -2.02; Cu -2.48 -0.01 0.09; Cu -1.23 2.15 0.09; Cu 1.35 -0.78 -2.00; Cu 1.39 -2.34 -0.01; Cu 2.73 -0.03 -0.01; Cu -2.44 1.41 -2.00; Cu 0.08 -2.95 -2.01; Cu 2.60 1.41 -2.01"}, "other site 1": {"energy_over_the_lowest_site_eV": 0.015, "place": "0.3 Å from a bridge", "nearest_neighbours_A": "1 Ta at 2.34, 2 Cu at 2.36", "height_over_the_clean_slab's_outermost_atom_A": 1.68, "most_displaced_atom_of_the_slab": "Ta, by 0.20 Å", "adatom's_Bader_charge_e": -0.06, "adatom's_Hirshfeld_moment_muB": 1.82, "cell's_moment_muB": 0.96, "change_in_the_work_function_eV": -0.33, "atoms_around_the_adatom_A": "Co 0.00 0.00 0.00; Ta -1.57 0.90 -1.48; Cu 0.96 1.02 -1.90; Cu -0.40 -1.34 -1.90; Cu 2.12 -1.23 -1.79; Cu -0.37 3.13 -1.81; Cu -2.89 -1.25 -1.82; Cu -0.35 0.20 -3.87; Ta 3.45 0.94 -1.66; Ta 0.91 -3.45 -1.66"}}, "in_the_other_searches": {"PBEsol": {"lowest site": {"place": "0.3 Å from an fcc hollow (above no atom of the second layer)", "nearest_neighbours_A": "1 Ta at 2.15", "size_of_the_adatom's_moment_muB": 0.0}, "saddle of the easiest hop": {"place": "0.6 Å from an hcp hollow (above an atom of the second layer)", "nearest_neighbours_A": "1 Cu at 2.22, 2 Cu at 2.37, 2 Ta at 2.70", "size_of_the_adatom's_moment_muB": 1.23}}, "RPBE": {"lowest site": {"nearest_neighbours_A": "1 Ta at 2.15", "size_of_the_adatom's_moment_muB": 0.32}, "saddle of the easiest hop": {"place": "0.6 Å from an fcc hollow (above no atom of the second layer)", "nearest_neighbours_A": "1 Cu at 2.29, 2 Cu at 2.49, 2 Ta at 2.86", "size_of_the_adatom's_moment_muB": 1.63}}}, "clean_surface": {"work_function_eV": {"r²SCAN+rVV10": 4.47, "PBEsol": 4.49, "RPBE": 4.31}, "top_layer's_d_band_centre_from_the_Fermi_level_eV": {"r²SCAN+rVV10": {"Cu": -3.51, "Ta": -0.45}}}, "free_atom": {"moment_muB": {"r²SCAN+rVV10": 3.0, "PBEsol": 3.0, "RPBE": 3.0}}, "notes_on_the_results": {"doubts": ["RPBE converged on a lower saddle than the one given, which the search's last paths don't include, so it may have missed a lower route.", "The search met a structure in which the atom has gone beneath the surface, or displaced or reacted with its atoms, and which is 0.82 eV lower in RPBE. So any barriers are those of a metastable adatom, and the barrier to that structure, which wasn't calculated, may be lower.", "In RPBE a path between sites that is lower than the hop leads down into a rearranged structure, on the corrected potential. It wasn't counted as a hop, so the atom may well sink or react before it hops, and no rates are given.", "The methods give the adatom unlike spins at its lowest site, with 1.8 μB in r²SCAN+rVV10, 0.0 μB in PBEsol and 0.3 μB in RPBE."]}, "run_times": ["r²SCAN+rVV10 relaxation of a bulk metal in the DFT code (1 atoms): 8 s on 8 vCPUs (AMD EPYC).", "r²SCAN+rVV10 relaxation of a clean slab (64 atoms): 464 s on 16 vCPUs (AMD EPYC).", "search for sites and paths on the learned potential PET-OMat-S v1.0.0 (65 atoms): 254 s on 8 vCPUs (AMD EPYC).", "r²SCAN+rVV10 single points that steer the search in the DFT code, 14 runs (65 atoms): 93 to 1,138 s each on 16 vCPUs (AMD EPYC, AMD EPYC 9755, Intel Xeon, Intel Xeon 6975P-C).", "search for sites and paths on the learned potential PET-OMat-S v1.0.0, corrected to the DFT points so far, 22 runs (65 atoms): 257 to 1,195 s each on 8 vCPUs (AMD EPYC, Intel Xeon).", "r²SCAN+rVV10 points that settle a minimum, and its search for lower states, in the DFT code, 4 runs (65 atoms): 942 to 1,371 s each on 16 vCPUs (AMD EPYC, Intel Xeon).", "r²SCAN+rVV10 points that settle a saddle, and its search for lower states, in the DFT code, 4 runs (65 atoms): 1,060 to 4,178 s each on 16 vCPUs (AMD EPYC, Intel Xeon).", "r²SCAN+rVV10 single point of a clean slab, with the search for lower states, in the DFT code (64 atoms): 992 s on 16 vCPUs (AMD EPYC 9755).", "r²SCAN+rVV10 states of a free atom in the DFT code (1 atoms): 152 s on 8 vCPUs (AMD EPYC).", "r²SCAN+rVV10 single points for the adatom's vibrations in the DFT code, 2 runs (65 atoms): 936 to 1,010 s each on 16 vCPUs (AMD EPYC 9755, Intel Xeon 6975P-C).", "PBEsol relaxation of a bulk metal in the DFT code (1 atoms): 7 s on 8 vCPUs (AMD EPYC).", "PBEsol relaxation of a clean slab, 2 runs (64 atoms): 33 to 321 s each on 16 vCPUs (AMD EPYC).", "PBEsol single point of a clean slab, with the search for lower states, in the DFT code (64 atoms): 247 s on 16 vCPUs (AMD EPYC).", "PBEsol states of a free atom in the DFT code (1 atoms): 26 s on 8 vCPUs (AMD EPYC).", "PBEsol points that settle a minimum, and its search for lower states, in the DFT code, 3 runs (65 atoms): 606 to 1,277 s each on 16 vCPUs (Intel Xeon).", "PBEsol points that settle a saddle, and its search for lower states, in the DFT code, 3 runs (65 atoms): 480 to 1,599 s each on 16 vCPUs (AMD EPYC, Intel Xeon).", "PBEsol single points that steer the search in the DFT code, 5 runs (65 atoms): 159 to 487 s each on 16 vCPUs (AMD EPYC, Intel Xeon).", "RPBE relaxation of a bulk metal in the DFT code (1 atoms): 6 s on 8 vCPUs (AMD EPYC).", "RPBE relaxation of a clean slab, 2 runs (64 atoms): 38 to 362 s each on 16 vCPUs (AMD EPYC).", "RPBE single point of a clean slab, with the search for lower states, in the DFT code (64 atoms): 335 s on 16 vCPUs (AMD EPYC).", "RPBE states of a free atom in the DFT code (1 atoms): 30 s on 8 vCPUs (AMD EPYC).", "RPBE points that settle a minimum, and its search for lower states, in the DFT code, 5 runs (65 atoms): 361 to 1,176 s each on 16 vCPUs (AMD EPYC, Intel Xeon).", "RPBE points that settle a saddle, and its search for lower states, in the DFT code, 14 runs (65 atoms): 292 to 2,399 s each on 16 vCPUs (AMD EPYC, Intel Xeon).", "RPBE single points that steer the search in the DFT code, 5 runs (65 atoms): 89 to 288 s each on 16 vCPUs (AMD EPYC, Intel Xeon).", "RPBE points that settle a minimum, and its search for lower states, in the DFT code (65 atoms): 38 s on one H100.", "RPBE points that settle a saddle, and its search for lower states, in the DFT code (65 atoms): 46 s on one H100.", "r²SCAN+rVV10 points that settle a minimum, and its search for lower states, in the DFT code (65 atoms): 60 s on one H100.", "PBEsol points that settle a minimum, and its search for lower states, in the DFT code (65 atoms): 46 s on one H100."]}